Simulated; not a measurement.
{"formula": "ZrCuZn2", "space_group": "F-43m", "property": "plasma frequency and Fermi velocity", "method": {"name": "r²SCAN", "program": "The DFT code and BoltzTraP2 26.3.1", "known_error": "In our tests on 28 metals, its plasma frequencies missed the measured ones by 13% in the median and were mostly too high, most of all in the magnets Fe and FeSn, at 1.7 and 2.6 times the measured."}, "notes": ["BoltzTraP2 interpolated the bands from 120 irreducible k-points. The sums over the Fermi surface are at 300 K, without spin–orbit coupling. The plasma frequency is Drude's, unscreened. All electrons are taken to have one mean free path λ, which isn't calculated. Correlations that make electrons heavier are left out."], "structure": {"cell": {"a": 6.242}, "sites": [["Zr", "4a", 0, 0, 0], ["Cu", "4c", 0.25, 0.25, 0.25], ["Zn", "4b", 0.5, 0.5, 0.5], ["Zn", "4d", 0.75, 0.75, 0.75]], "relaxed_in": "r²SCAN", "starting_structure": "a calculated one from the Open Quantum Materials Database"}, "values": {"plasma_frequency_eV": 5.39, "rms_fermi_velocity_1e5_m_per_s": 7.28, "resistivity_times_mean_free_path_1e-16_ohm_m2": 12.4}, "ground_state": {"method": "r²SCAN", "program": "dft", "energy_above_hull_meV_per_atom": 54, "magnetic_order": "none"}, "notes_on_the_results": {"notes": ["On their own k-mesh, these sums have 0.32 states per eV and atom at the Fermi level.", "The remaining notes are on the crystal's structure and ground state.", "Another structure of this formula, one from Alexandria in space group Cmcm, lies 31 meV per atom below the crystal."]}, "run_times": {"this_property": ["r²SCAN single point with band energies, 3 runs (4 atoms, 9×9×9 k-mesh): from 7 s (bands at 56 k-points) to 30 s (bands at 320 k-points) on 4 vCPUs (Intel Xeon), summing to 45 s.", "BoltzTraP2, band interpolation and Boltzmann transport, 2 runs (4 atoms): 5 s (1 band, 56 irreducible k-points) and 6 s (2 bands, 120 irreducible k-points) on 4 vCPUs (Intel Xeon).", "Together these used 3.7 vCPU-minutes."]}}